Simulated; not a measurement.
{"formula": "Ca2WMoO6", "space_group": "C2/m", "property": "band gap and magnetic moments under pressure", "method": {"name": "r²SCAN+U (U = 3 eV on W and 2.7 eV on Mo), from cells of slightly less and more volume with the shape and atoms relaxed, at 0 K", "program": "dft", "known_error": "In our tests of r²SCAN on nine mostly stiff crystals without moments, the gap's dE/d ln V was on average 1.0 eV from the measured one and its dE/dP 7 meV per GPa, though a soft crystal's error per GPa can be many times that, and those tests say nothing of a magnet's slopes."}, "notes": ["The slopes leave out spin–orbit coupling, which can change them.", "The remaining notes are on the crystal's structure and ground state.", "The gap in r²SCAN+U may be too narrow, but a U on Mo or W can also open a gap in a crystal that is really a metal.", "The magnetic orders were compared without spin–orbit coupling, which is strong on W, and can change which is lowest.", "r²SCAN+U can choose the wrong magnetic order, or give one to a crystal that really has none."], "caution": "The crystal's structure or ground state is in some doubt; see the notes after the results.", "structure": {"cell": {"a": 9.555, "b": 5.643, "c": 5.609, "beta": 125.7}, "sites": [["Ca", "4i", 0.2508, 0, 0.7771], ["W", "2a", 0, 0, 0], ["Mo", "2d", 0, 0.5, 0.5], ["O", "4i", 0.2349, 0, 0.3418], ["O", "8j", 0.0609, 0.2445, 0.8172]], "relaxed_in": "r²SCAN+U (U = 3 eV on W and 2.7 eV on Mo)", "starting_structure": "a calculated one from the Alexandria database"}, "values": {"gap_slope_with_pressure_meV_per_GPa": -8.2, "gap_slope_with_log_volume_eV": 1.42, "least_direct_gap_slope_with_log_volume_eV": 1.0, "log_moment_slope_with_log_volume": 0.37, "hydrostatic_bulk_modulus_GPa": 174}, "ground_state": {"method": "r²SCAN+U", "program": "dft", "energy_above_hull_meV_per_atom": 45, "band_gap_eV": 0.88, "band_gap_with_spin_orbit_eV": 0.89, "magnetic_order": "ferrimagnetic", "kind_of_order_is_decided_in_this_method": false}, "notes_on_the_results": {"notes": ["With 2% less and more volume (steps of 0.02 in ln V), and the shape and atoms relaxed, in the same magnetic order, the pressure changes by +3.63 and −3.32 GPa, which is a bulk modulus of 174 GPa. Each 1% of volume changes a by 0.32%, b by 0.40% and c by 0.23%, and the angles too.", "The r²SCAN+U gap changes by −28 meV when squeezed and by +29 meV when stretched, so dE/d ln V is 1.42 eV and dE/dP is −8.2 meV per GPa.", "The least direct gap changes by −20 meV when squeezed and by +20 meV when stretched, so its dE/d ln V is 1.00 eV and its dE/dP is −5.8 meV per GPa.", "The integral of the spin density's size, which is 0.37 μB per atom, changes by −0.75% when squeezed and by +0.74% when stretched, so d ln m/d ln V is 0.37. The net moment doesn't change.", "The remaining notes are on the crystal's structure and ground state.", "Another structure of this formula, one from the Materials Project in space group P2_1/c, lies 26 meV per atom below the crystal.", "The lowest calculated mixture of competing phases rests on the fitted energy of Mo, with which that metal's compounds are usually off by 0.1 eV for each of its atoms, and seldom by over 0.3. Alloys and other metal-rich compounds of Mo are left out in r²SCAN+U, and one of them might lower the mixture.", "The magnetic order is undecided, since the runs disagree on how the lowest states rank.", "Against the structure on which the magnetic orders were first compared, the lowest one's relaxation strains the crystal by up to 1.9% and shifts atoms by up to 0.05 Å."]}, "run_times": {"this_property": ["r²SCAN+U relaxation in a fixed cell, 7 runs (10 atoms, 300 k-points, spin-polarised): from 17 s (1 step) to 44 s (5 steps) on 16 vCPUs (Intel Xeon), summing to 3.3 min.", "r²SCAN+U single point with band energies, 3 runs (10 atoms, 300 k-points, spin-polarised): from 15 s to 17 s (both of those: bands at 75 k-points) on 16 vCPUs (Intel Xeon), summing to 48 s.", "Together these used 65 vCPU-minutes."]}}